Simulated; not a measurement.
{"formula": "CaNbO3", "space_group": "P-1", "property": "band gap under pressure", "method": {"name": "r²SCAN, from cells of slightly less and more volume with the shape and atoms relaxed, at 0 K", "program": "dft", "known_error": "In our tests of r²SCAN on nine mostly stiff crystals without moments, the gap's dE/d ln V was on average 1.0 eV from the measured one and its dE/dP 7 meV per GPa, though a soft crystal's error per GPa can be many times that."}, "caution": "The crystal's structure or ground state is in some doubt; see the notes after the results.", "values": {"gap_slope_with_pressure_meV_per_GPa": -18.4, "gap_slope_with_log_volume_eV": 2.5, "least_direct_gap_slope_with_log_volume_eV": 2.5, "hydrostatic_bulk_modulus_GPa": 136}, "structure": {"cell": {"a": 5.276, "b": 5.359, "c": 5.933, "alpha": 67.49, "beta": 65.05, "gamma": 61.71}, "sites": [["Ca", "2i", 0.1395, 0.148, 0.0768], ["Nb", "2i", 0.3634, 0.3621, 0.4702], ["O", "2i", 0.0414, 0.484, 0.2752], ["O", "2i", 0.3052, 0.9265, 0.7113], ["O", "2i", 0.4588, 0.7213, 0.2429]], "relaxed_in": "r²SCAN", "starting_structure": "a calculated one from the Alexandria database"}, "ground_state": {"method": "r²SCAN", "program": "dft", "energy_above_hull_meV_per_atom": 98, "band_gap_eV": 0.99, "magnetic_order": "none"}, "notes_on_the_results": {"notes": ["With 2% less and more volume (steps of 0.02 in ln V), and the shape and atoms relaxed, the pressure changes by +2.85 and −2.59 GPa, which is a bulk modulus of 136 GPa. Each 1% of volume changes a by 0.34%, b by 0.26% and c by 0.50%, and the angles too.", "The r²SCAN gap changes by −49 meV when squeezed and by +51 meV when stretched, so dE/d ln V is 2.50 eV and dE/dP is −18.4 meV per GPa.", "The gap stays direct, so the least direct gap has nearly the same slope.", "The remaining notes are on the crystal's structure and ground state.", "Another structure of this formula, one from the Materials Project in space group Pnma, lies 37 meV per atom below the crystal.", "At its size, the gap in r²SCAN is typically 20 to 40% too narrow, by our tests, and can be under half the real one."]}, "run_times": {"this_property": ["r²SCAN relaxation in a fixed cell, 9 runs (10 atoms, 294 k-points): from 16 s (4 steps) to 47 s (6 steps) on 16 vCPUs (Intel Xeon), summing to 4.6 min.", "r²SCAN single point with band energies, 3 runs (10 atoms, bands at 130 k-points): from 9 s to 13 s (both of those: 180 k-points) on 16 vCPUs (Intel Xeon), summing to 31 s.", "Together these used 82 vCPU-minutes."]}}